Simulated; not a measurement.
{"formula": "CuAuAl", "space_group": "Ama2", "property": "relaxed structure and formation energy", "method": {"name": "r²SCAN", "program": "our DFT code", "known_error": "On alloys and other crystals with few anions or none in our tests, it missed measured formation enthalpies by 0.05 eV per atom and volumes by 1.5% on average. Its competing phases and elements may have used any of our builds. Put on one zero, their energies agreed within 0.13 meV per atom in nine of ten, but about one magnetic run in fifty ended in another state."}, "notes": ["A learned potential took the relaxation's first steps, and DFT finished it. No distortion of lower symmetry was looked for, except any that an order of spins or orbitals brings, so the crystal may be unstable against one.", "The values with spin–orbit coupling rest on a further run, with no atom moved. All the others leave it out. In our tests on six compounds, our DFT code and VASP differed by 0.01 eV per atom on average in the coupling's effect on the formation energy.", "The hull is built from a list of measured and predicted phases of these elements, in the same method. Most of those were relaxed by a learned potential and then loosely by DFT, which in a few left the potential's cell as it was.", "In our tests the cohesive energies of 22 transition metals missed by 0.4 eV per atom on average, and a compound carries its elements' errors in proportion.", "The states at the Fermi level are averaged over about 0.1 eV.", "The formation energy is relative to fcc Cu, fcc Au and fcc Al."], "structure": {"cell": {"a": 4.507, "b": 4.635, "c": 8.249}, "sites": [["Cu", "4b", 0.25, 0.2025, 0], ["Au", "4b", 0.25, 0.2144, 0.3236], ["Al", "4b", 0.25, 0.2072, 0.6523]], "relaxed_in": "r²SCAN", "before_relaxation": {"source": "a calculated one from the Alexandria database", "space_group": "Ama2", "cell": {"a": 4.517, "b": 4.756, "c": 8.312}, "sites": [["Cu", "4b", 0.25, 0.1945, 0], ["Au", "4b", 0.25, 0.2108, 0.323], ["Al", "4b", 0.25, 0.2016, 0.6514]]}}, "values": {"formation_energy_eV_per_atom": -0.29, "energy_above_hull_meV_per_atom": 9, "cohesive_energy_eV_per_atom": 3.93, "band_gap_eV": 0.0, "states_at_fermi_level_per_eV_per_atom": 0.26, "unenhanced_sommerfeld_coefficient_mJ_per_K2_per_mol_of_atoms": 0.62, "density_g_per_cm3": 11.08, "volume_Å3_per_atom": 14.36, "magnetic_order": "none", "formation_energy_with_spin_orbit_eV_per_atom": -0.309, "band_gap_with_spin_orbit_eV": 0.0, "states_at_fermi_level_with_spin_orbit_per_eV_per_atom": 0.26, "dimensions_of_bonding": 3, "is_polar": true, "nearest_neighbours_Å": {"Cu–Al": 2.61, "Cu–Au": 2.67}, "neighbours": {"Cu": "5 Al at 2.61 to 2.87 Å, 5 Au at 2.67 to 2.78 Å and 2 Cu at 2.93 Å [anticuboctahedron]", "Au": "5 Cu at 2.67 to 2.78 Å, 5 Al at 2.68 to 2.74 Å and 2 Au at 3.00 Å [anticuboctahedron]", "Al": "5 Cu at 2.61 to 2.87 Å, 5 Au at 2.68 to 2.74 Å and 2 Al at 2.96 Å [anticuboctahedron]"}, "lowest_mixture_of_other_formulas": [{"formula": "Cu2AuAl", "space_group": "Pmmn", "share_of_atoms": 0.667, "formation_energy_eV_per_atom": -0.245, "structure_is_by_analogy": true}, {"formula": "Au7Al4", "space_group": "P2_1/m", "share_of_atoms": 0.183, "formation_energy_eV_per_atom": -0.349, "structure_is_from": "our own calculations"}, {"formula": "AuAl2", "space_group": "Fm-3m", "share_of_atoms": 0.15, "formation_energy_eV_per_atom": -0.483, "structure_is_from": "the Materials Project"}], "energy_above_that_mixture_meV_per_atom": 9}, "notes_on_the_results": {"notes": ["Another structure of this formula, one from Alexandria in space group I4mm, lies 5 meV per atom above the crystal, which counts as a tie, and has nearly the same volume.", "No lower state came from starting with parallel spins."]}, "run_times": {"relaxation_and_ground_state": ["The learned potential PET-MAD, first guess at the structure, which DFT may not use (6 atoms): 16 s on 4 vCPUs (AMD EPYC).", "Our DFT code, r²SCAN single point, 5 runs (6 atoms): from 10 s (448 k-points, light settings) to 18 s (448 k-points, spin-polarised, light settings) on 4 vCPUs (AMD EPYC), summing to 72 s.", "Our DFT code, r²SCAN relaxation (6 atoms, 448 k-points, 8 steps): 26 s on 4 vCPUs (AMD EPYC).", "Our DFT code, r²SCAN relaxation (6 atoms, 1,024 k-points, 6 steps): 15 s on 16 vCPUs (AMD EPYC).", "Our DFT code, r²SCAN single point with band energies (6 atoms, 560 k-points, bands at 394 k-points): 16 s on 16 vCPUs (AMD EPYC).", "Our DFT code, r²SCAN single point with density of states (6 atoms, 256 k-points, 2,048-point k-mesh for the density of states): 28 s on 4 vCPUs (AMD EPYC).", "Our DFT code, r²SCAN+SOC single point with density of states (6 atoms, 256 k-points, 2,048-point k-mesh for the density of states): 26 s on 16 vCPUs (AMD EPYC).", "Together these used 25 vCPU-minutes."]}}